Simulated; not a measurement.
{"formula": "Y5Ru4In", "space_group": "P4/mmm", "property": "orbital make-up of the electronic states", "method": {"name": "r²SCAN, with Löwdin's projections of the states", "program": "our DFT code", "known_error": "In our tests on 61 crystals, our DFT code and VASP agreed within 0.05 eV on a centre and 1 point on a share nine times in ten, but another choice of orbitals often changes a share by 10 to 60% of itself, and typically moves a centre by 0.1 eV, or by 0.3 for an early metal's d and 0.7 for a metal's p."}, "notes": ["Our DFT code projects the states on free atoms' orbitals, made orthogonal by Löwdin's method, and our own script averages over energy, so counts and shares are approximate.", "A shell's centre is the mean energy of the middle 80% of its filled states, over all its element's atoms, and its marks are the means around their 10% and 90% points. Its count includes its share of the bonds, so a formally empty shell has one too.", "Energies are from the Fermi level, and states are counted down to −12 eV, or −17 for Y 4d, In 5s and In 5p. A shell may have gaps between its marks, so its centre is a mean and needn't be a level. Weight in a distant band can pull a mark far out, and the centre too.", "Densities of states are of both spins, and are converged to about 5%, except beside narrow peaks and in dips. Those at the Fermi level are averaged over about 0.1 eV, so beside a steep edge they take in its tail.", "The rest of the states lies in shells that aren't named, such as most elements' outer s, or in no orbital, as between the atoms. Most metals' empty p shells aren't projected on, so their neighbours' counts and shares take in part of that weight.", "The d shell of Y is wide enough to take in part of the neighbours' states, so its weight in the filled states and at the Fermi level can be too high.", "These states are calculated without spin–orbit coupling, which would split In 5p."], "values": {"filled_shells": {"Y 4d": {"electrons_per_atom": 2.0, "centre_eV": -1.81, "lower_mark_eV": -3.2, "upper_mark_eV": -0.5}, "Ru 4d": {"electrons_per_atom": 7.5, "centre_eV": -1.49, "lower_mark_eV": -2.6, "upper_mark_eV": -0.6}, "In 5s": {"electrons_per_atom": 1.2, "centre_eV": -5.56, "lower_mark_eV": -7.3, "upper_mark_eV": -2.5}, "In 5p": {"electrons_per_atom": 2.2, "centre_eV": -1.98, "lower_mark_eV": -5.3, "upper_mark_eV": -0.3}}, "states_at_the_fermi_level_per_eV_per_atom": 0.55, "mean_states_per_eV_per_atom_in_ranges_from_the_fermi_level": {"−1.5 to 0 eV": 1.46, "−0.3 to 0 eV": 0.67, "0 to 0.3 eV": 0.47, "0 to 1.5 eV": 0.44}, "shares_at_the_fermi_level_percent": {"Y 4d": 37, "Ru 4d": 35, "In 5p": 10, "the rest": 18}, "states_at_the_fermi_level_per_eV_per_atom_of_its_element": {"Y 4d": 0.4, "Ru 4d": 0.48, "In 5s": 0.025, "In 5p": 0.54}}, "structure": {"cell": {"a": 3.427, "c": 17.873}, "sites": [["Y", "1a", 0, 0, 0], ["Y", "2g", 0, 0, 0.1877], ["Y", "2g", 0, 0, 0.3741], ["Ru", "2h", 0.5, 0.5, 0.095], ["Ru", "2h", 0.5, 0.5, 0.2859], ["In", "1d", 0.5, 0.5, 0.5]], "relaxed_in": "r²SCAN", "starting_structure": "a calculated one from the Alexandria database"}, "ground_state": {"method": "r²SCAN", "program": "our DFT code", "energy_above_hull_meV_per_atom": 17, "magnetic_order": "none"}, "notes_on_the_results": {"notes": ["Within 1.5 eV of the Fermi level the density of states, per eV and atom and averaged over about 0.1 eV, is highest (2.53) at the lower end of that range. Within 1.5 eV of the Fermi level it is lowest (0.24) at +0.85 eV."]}, "run_times": {"this_property": ["Our DFT code, r²SCAN single point with density of states (10 atoms, 300 k-points, 1,444-point k-mesh for the density of states): 19 s on 16 vCPUs (AMD EPYC)."]}}